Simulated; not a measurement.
{"formula": "CrFeIr6", "space_group": "P-6m2", "property": "orbital make-up of the electronic states", "method": {"name": "r²SCAN, with Löwdin's projections of the states", "program": "our DFT code", "known_error": "In our tests on 61 crystals, our DFT code and VASP agreed within 0.05 eV on a centre and 1 point on a share nine times in ten, but another choice of orbitals often changes a share by 10 to 60% of itself, and typically moves a centre by 0.1 eV, or by 0.3 for an early metal's d and 0.7 for a metal's p."}, "notes": ["Our DFT code projects the states on free atoms' orbitals, made orthogonal by Löwdin's method, and our own script averages over energy, so counts and shares are approximate.", "A shell's centre is the mean energy of the middle 80% of its filled states, over all its element's atoms, and its marks are the means around their 10% and 90% points. Its count includes its share of the bonds, so a formally empty shell has one too.", "Energies are from the Fermi level, and states are counted down to −12 eV, or −17 for Cr 3d. A shell may have gaps between its marks, so its centre is a mean and needn't be a level. Weight in a distant band can pull a mark far out, and the centre too.", "Densities of states are of both spins, and are converged to about 5%, except beside narrow peaks and in dips. Those at the Fermi level are averaged over about 0.1 eV, so beside a steep edge they take in its tail.", "The rest of the states lies in shells that aren't named, such as most elements' outer s, or in no orbital, as between the atoms. Most metals' empty p shells aren't projected on, so their neighbours' counts and shares take in part of that weight.", "These states are calculated without spin–orbit coupling, which would split Ir 5d.", "The remaining notes are on the crystal's structure and ground state.", "r²SCAN puts the magnetic metals Cr, Fe and Co too low in energy beside many of their compounds, so one that has been made can seem unstable, most of all where that element is among its competing phases.", "r²SCAN can give a metal moments that are too large, or that the real one lacks, and can choose the wrong order."], "structure": {"cell": {"a": 5.419, "c": 4.316}, "sites": [["Cr", "1a", 0, 0, 0], ["Fe", "1d", "1/3", "2/3", 0.5], ["Ir", "3j", 0.4978, 0.5022, 0], ["Ir", "3k", 0.835, 0.165, 0.5]], "relaxed_in": "r²SCAN", "starting_structure": "a calculated one from the Open Quantum Materials Database"}, "values": {"filled_shells": {"Cr 3d": {"electrons_per_atom": 5.0, "centre_eV": -2.57, "lower_mark_eV": -5.9, "upper_mark_eV": -0.6}, "Fe 3d": {"electrons_per_atom": 6.5, "centre_eV": -3.59, "lower_mark_eV": -6.0, "upper_mark_eV": -1.1}, "Ir 5d": {"electrons_per_atom": 7.9, "centre_eV": -3.86, "lower_mark_eV": -6.6, "upper_mark_eV": -1.0}}, "states_at_the_fermi_level_per_eV_per_atom": 0.81, "mean_states_per_eV_per_atom_in_ranges_from_the_fermi_level": {"−1.5 to 0 eV": 0.91, "−0.3 to 0 eV": 0.72, "0 to 0.3 eV": 0.85, "0 to 1.5 eV": 1.06}, "shares_at_the_fermi_level_percent": {"Ir 5d": 69, "Cr 3d": 14, "Fe 3d": 9, "the rest": 8}, "states_at_the_fermi_level_per_eV_per_atom_of_its_element": {"Cr 3d": 0.92, "Fe 3d": 0.56, "Ir 5d": 0.74}}, "ground_state": {"method": "r²SCAN", "program": "our DFT code", "energy_above_hull_meV_per_atom": 43, "magnetic_order": "ferrimagnetic"}, "notes_on_the_results": {"notes": ["Within 1.5 eV of the Fermi level the density of states, per eV and atom and averaged over about 0.1 eV, is highest (1.32) at +1.40 eV. Within 1.5 eV of the Fermi level it is lowest (0.70) at −0.20 eV."]}, "run_times": {"this_property": ["Our DFT code, r²SCAN single point with density of states (32 atoms, 144 k-points, 700-point k-mesh for the density of states, spin-polarised): 19 min on 16 vCPUs (AMD EPYC)."]}}